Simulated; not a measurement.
{"formula": "CuIn5S8", "space_group": "F-43m", "property": "lattice thermal conductivity", "of": {"temperature_K": 300}, "method": {"name": "the phonons' Boltzmann equation with three-phonon, four-phonon and isotope scattering, and wave-like tunnelling between branches, on forces from r²SCAN", "program": "The DFT code, phono3py 4.13 and FourPhonon 1.3, with our own scripts for the force constants", "known_error": "In our test of r²SCAN near 300 K on 44 crystals that are bonded in three dimensions, it lay typically 13% above single crystals' measured values and 50% above polycrystals', and one in ten was off by a factor of 2."}, "notes": ["The crystal is taken as perfectly ordered, and any mixing of its elements on one kind of site, as in a solid solution, would usually lower the conductivity, and greatly if their masses differ widely.", "The conductivity is a mean over directions, for the perfect lattice as it is at 0 K, whether or not that survives to this temperature.", "The force constants were fitted to the forces in 56 randomly displaced supercells, with Born charges found by perturbation theory with r²SCAN.", "The strongest bonds set the cubic forces' share, which says little of a loosely held atom.", "The carriers' medians are weighted by the heat that each mode carries, and that of the free path needn't be the product of the other two. These medians follow whichever modes still carry the heat, so more scattering can raise them.", "Branches are counted from the lowest at each wavevector.", "The phonons' mesh has 729 wavevectors, and a listed mode's share of the heat is that of all its equivalent wavevectors together. The modes nearest Γ also stand for the longer waves that the mesh misses, so their shares, and those of the lowest frequencies, depend on the mesh.", "Tunnelling between branches is in the conductivity, and is left out of the shares of the heat and of the medians.", "An element's sites are numbered in the order in which the structure lists them.", "Wavevectors q are in the reciprocal axes of the conventional cell.", "The remaining notes are on the crystal's structure and ground state.", "r²SCAN puts Cu's and Ag's filled d levels too high, so such a compound's gap is typically 0.6 to 1.1 eV too narrow, and can close."], "caution": "The crystal's structure or ground state is in some doubt; see the notes after the results.", "structure": {"cell": {"a": 10.729}, "sites": [["Cu", "4a", 0, 0, 0], ["In", "4c", 0.25, 0.25, 0.25], ["In", "16e", 0.6313, 0.6313, 0.6313], ["S", "16e", 0.3839, 0.3839, 0.3839], ["S", "16e", 0.8732, 0.8732, 0.8732]], "relaxed_in": "r²SCAN", "starting_structure": "a calculated one from the Materials Project"}, "values": {"conductivity_W_per_m_K": 3.5, "isotopically_pure_conductivity_W_per_m_K": 3.5, "conductivity_in_100_nm_grains_W_per_m_K": 2.0, "frequency_below_which_heat_is_carried_in_100_nm_grains_cm-1": {"50%": 47, "90%": 119}, "percent_of_heat_by_the_lowest_three_branches_in_100_nm_grains": 68, "lattice_thermal_diffusivity_mm2_per_s": 2.0, "isochoric_heat_capacity_MJ_per_m3_K": 1.73, "heat_carriers": {"median_free_path_nm": 68, "median_speed_km_per_s": 2.2, "median_lifetime_ps": 24, "percent_of_heat_capacity_that_carries_half_the_heat": 0.49}, "frequency_below_which_heat_is_carried_cm-1": {"50%": 36, "90%": 95}, "percent_of_heat_by_frequency_cm-1": {"0 to 20": 29, "20 to 40": 29, "40 to 60": 24, "60 to 80": 5, "80 to 100": 3, "100 to 120": 4, "120 to 140": 1, "over 140": 5}, "percent_of_heat_by_branch": {"1": 32, "2": 35, "3": 14, "4": 1, "5": 1, "6": 4, "7 to 42": 13}, "modes_that_carry_the_most_heat": [{"branch": 1, "at": "q = (1/9, 1/9, 1/9)", "equivalent_wavevectors": 8, "frequency_cm-1": 13, "speed_km_per_s": 2.2, "lifetime_ps": 220, "percent_of_heat": 8.5}, {"branch": 2, "at": "q = (1/9, 1/9, 1/9)", "equivalent_wavevectors": 8, "frequency_cm-1": 13, "speed_km_per_s": 2.2, "lifetime_ps": 220, "percent_of_heat": 8.5}, {"branch": 3, "at": "q = (1/9, 1/9, 1/9)", "equivalent_wavevectors": 8, "frequency_cm-1": 31, "speed_km_per_s": 5.1, "lifetime_ps": 25, "percent_of_heat": 5.5}, {"branch": 2, "at": "q = (2/9, 0, 0)", "equivalent_wavevectors": 6, "frequency_cm-1": 20, "speed_km_per_s": 2.8, "lifetime_ps": 120, "percent_of_heat": 5.1}, {"branch": 1, "at": "q = (2/9, 0, 0)", "equivalent_wavevectors": 6, "frequency_cm-1": 20, "speed_km_per_s": 2.8, "lifetime_ps": 120, "percent_of_heat": 5.1}, {"branch": 3, "at": "q = (2/9, 2/9, 0)", "equivalent_wavevectors": 12, "frequency_cm-1": 48, "speed_km_per_s": 4.5, "lifetime_ps": 20, "percent_of_heat": 3.8}, {"branch": 2, "at": "q = (1/3, 1/3, 1/9)", "equivalent_wavevectors": 24, "frequency_cm-1": 39, "speed_km_per_s": 2.6, "lifetime_ps": 32, "percent_of_heat": 3.5}, {"branch": 1, "at": "q = (1/3, 1/9, 1/9)", "equivalent_wavevectors": 24, "frequency_cm-1": 27, "speed_km_per_s": 2.6, "lifetime_ps": 26, "percent_of_heat": 3.1}], "heat_capacity_weighted_anharmonic_linewidth_percent_of_frequency": 2.6, "cubic_forces_at_classical_thermal_displacements_percent_of_harmonic": 20, "four_phonon_percent_of_heat_carrying_phonons_scattering": 10, "tunnelling_percent_of_conductivity": 8}, "ground_state": {"method": "r²SCAN", "program": "dft", "energy_above_hull_meV_per_atom": 0, "magnetic_order": "none"}, "notes_on_the_results": {"notes": ["The conductivity would be 12% higher without four-phonon scattering, and unchanged in the relaxation-time approximation.", "Our own correction for the longest sound waves, which phono3py's mesh samples poorly, gives 15% of the conductivity.", "The grains' walls are taken to scatter every phonon. The conductivity in grains includes 0.22 W/(m K) of tunnelling, which was calculated again with the walls' scattering added to the modes' widths.", "Tunnelling isn't calculated again for the mean values without four-phonon scattering and with one isotope of each element, but is held at 0.28 W/(m K).", "By the fitted force constants, the lowest optical mode at Γ is 53 cm⁻¹, with 87% of its kinetic energy on In (87% on In2) and 13% on S; and the lowest mode of the waves that double the cell, at L, is 44 cm⁻¹, moving the atoms mostly across the wavevector, with 70% of its kinetic energy on In (65% on In2) and 22% on S (13% on S2). A mode can be low because its atoms are heavy, so these shares needn't show which atom is held most loosely.", "A separate calculation of its harmonic spectrum, by frozen waves, found no imaginary mode at its own wavevectors.", "The remaining notes are on the crystal's structure and ground state.", "Learned potentials relaxed some other structures of this formula and put them higher, and DFT didn't calculate them, so one may still be lower."]}, "run_times": {"this_property": ["Drawing of randomly displaced supercells: 1 s on 4 vCPUs (AMD EPYC).", "r²SCAN single point, 60 runs: from 17 s (42 atoms, 32 k-points) to 75 s (70 atoms, 36 k-points) on 16 vCPUs (AMD EPYC), summing to 32 min.", "r²SCAN DFPT permittivity and Born charges with their ground state (14 atoms, 5×5×5 k-mesh, further k-points of its own for the field's response): 40 s on 16 vCPUs (AMD EPYC).", "phono3py and FourPhonon, phonon Boltzmann transport with three-phonon scattering and randomly sampled four-phonon processes, after a fit of force constants to given forces (14 atoms, 729 three-phonon q-points): 1.8 min on 16 vCPUs (AMD EPYC).", "Together these used 9.3 vCPU-hours."]}}